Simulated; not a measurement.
{"formula": "Sc3NbAl8", "space_group": "R3m", "property": "relaxed structure and formation energy", "method": {"name": "r²SCAN", "program": "dft", "known_error": "On alloys and other crystals with few anions or none in our tests, it missed measured formation enthalpies by 0.05 eV per atom and volumes by 1.5% on average. Its competing phases and elements may have used any of our builds. Put on one zero, their energies agreed within 0.13 meV per atom in nine of ten, but about one magnetic run in fifty ended in another state."}, "notes": ["A learned potential took the relaxation's first steps, and DFT finished it. No distortion of lower symmetry was looked for, except any that an order of spins or orbitals brings, so the crystal may be unstable against one.", "The hull is built from a list of measured and predicted phases of these elements, in the same method. Most of those were relaxed by a learned potential and then loosely by DFT, which in a few left the potential's cell as it was.", "In our tests the cohesive energies of 22 transition metals missed by 0.4 eV per atom on average, and a compound carries its elements' errors in proportion.", "The states at the Fermi level are averaged over about 0.1 eV.", "A label such as Sc1 counts that element's sites, in the structure's order.", "The formation energy is relative to hcp Sc (ferromagnetic in r²SCAN, unlike the real metal; the moments lower that metal by about 40 meV per Sc atom), bcc Nb and fcc Al.", "Our list of phases has no other structure of this formula, so none was compared."], "values": {"formation_energy_eV_per_atom": -0.487, "energy_above_hull_meV_per_atom": 24, "cohesive_energy_eV_per_atom": 4.42, "band_gap_eV": 0.0, "states_at_fermi_level_per_eV_per_atom": 0.4, "unenhanced_sommerfeld_coefficient_mJ_per_K2_per_mol_of_atoms": 0.95, "density_g_per_cm3": 3.55, "volume_Å3_per_atom": 17.31, "magnetic_order": "none", "dimensions_of_bonding": 3, "is_polar": true, "nearest_neighbours_Å": {"Al–Al": 2.61, "Sc–Al": 3.04, "Nb–Al": 3.06}, "neighbours": {"Sc1": "12 Al (3 at 3.04 and 9 at 3.09 Å), 3 Nb at 3.22 Å and 1 Sc at 3.26 Å", "Sc2": "12 Al (3 at 3.09, 6 at 3.11 and 3 at 3.13 Å) and 4 Sc (3 at 3.25 and 1 at 3.26 Å)", "Sc3": "12 Al (6 at 3.09, 3 at 3.10 and 3 at 3.17 Å), 1 Nb at 3.19 Å and 3 Sc at 3.25 Å", "Nb": "12 Al (3 at 3.06, 6 at 3.07 and 3 at 3.09 Å) and 4 Sc (1 at 3.19 and 3 at 3.22 Å)", "Al1": "6 Al at 2.61 Å, 3 Sc at 3.09 Å and 3 Nb at 3.09 Å [icosahedron]", "Al2": "6 Al at 2.67 Å and 6 Sc (3 at 3.09 and 3 at 3.10 Å) [icosahedron]", "Al3": "6 Al at 2.61 to 2.67 Å, 4 Sc (1 at 3.04, 2 at 3.09 and 1 at 3.13 Å) and 2 Nb at 3.07 Å [icosahedron]", "Al4": "6 Al at 2.61 to 2.67 Å, 1 Nb at 3.06 Å and 5 Sc (2 at 3.09, 2 at 3.11 and 1 at 3.17 Å) [icosahedron]"}, "lowest_mixture_of_other_formulas": [{"formula": "ScAl2", "space_group": "Fd-3m", "share_of_atoms": 0.75, "formation_energy_eV_per_atom": -0.53, "structure_is_from": "the Materials Project"}, {"formula": "NbAl3", "space_group": "I4/mmm", "share_of_atoms": 0.2, "formation_energy_eV_per_atom": -0.481, "structure_is_from": "the Materials Project"}, {"formula": "Nb2Al", "space_group": "P4_2/mnm", "share_of_atoms": 0.05, "formation_energy_eV_per_atom": -0.349, "structure_is_from": "the Materials Project"}], "energy_above_that_mixture_meV_per_atom": 24}, "structure": {"cell": {"a": 5.275, "c": 25.868}, "sites": [["Sc", "3a", 0, 0, 0], ["Sc", "3a", 0, 0, 0.1259], ["Sc", "3a", 0, 0, 0.5026], ["Nb", "3a", 0, 0, 0.6259], ["Al", "3a", 0, 0, 0.3135], ["Al", "3a", 0, 0, 0.8135], ["Al", "9b", 0.1664, 0.8336, 0.8984], ["Al", "9b", 0.1672, 0.8328, 0.3952]], "relaxed_in": "r²SCAN", "before_relaxation": {"source": "a calculated one from the Alexandria database", "space_group": "R3m", "cell": {"a": 5.293, "c": 25.955}, "sites": [["Sc", "3a", 0, 0, 0], ["Sc", "3a", 0, 0, 0.1256], ["Sc", "3a", 0, 0, 0.5022], ["Nb", "3a", 0, 0, 0.6255], ["Al", "3a", 0, 0, 0.3132], ["Al", "3a", 0, 0, 0.8133], ["Al", "9b", 0.1664, 0.8336, 0.8982], ["Al", "9b", 0.1672, 0.8328, 0.395]]}}, "notes_on_the_results": {"notes": ["No lower state came from starting with parallel or opposed spins."]}, "run_times": {"relaxation_and_ground_state": ["The learned potential PET-MAD, first guess at the structure, which DFT may not use (12 atoms): 10 s on 4 vCPUs (AMD EPYC).", "r²SCAN single point, 7 runs (12 atoms): from 9 s (196 k-points, light settings) to 26 s (500 k-points) on 4 vCPUs (AMD EPYC), summing to 2.0 min.", "r²SCAN single point, 3 runs (24 atoms, spin-polarised, light settings): from 10 s (98 k-points) to 23 s (100 k-points) on 16 vCPUs (AMD EPYC), summing to 54 s.", "r²SCAN relaxation (12 atoms, 196 k-points, 5 steps): 10 s on 16 vCPUs (AMD EPYC).", "r²SCAN single point with band energies (12 atoms, 256 k-points, bands at 150 k-points): 9 s on 16 vCPUs (AMD EPYC).", "Together these used 28 vCPU-minutes."]}}